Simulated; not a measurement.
{"material": "amorphous Si₉₀La₁₀ oxide", "family": "silicate glasses and oxynitrides", "design": {"base": "Si", "second": "La", "second_percent": 10, "third": null, "third_percent": 0, "fourth": null, "fourth_percent": 0, "nitrogen": 0}, "nominal_atomic_percent": {"La": 3.39, "O": 66.1, "Si": 30.51}, "method": "One cell of this glass, which learned potentials quenched from the melt and DFT then relaxed. One cell's values scatter about the glass's. Springs kept the hot anions from pairing. So fast a quench leaves more disorder than a real glass has, and the composition may really crystallise or unmix. VASP then calculated the cells in r²SCAN+rVV10 at one k-point, without spin. A cell counts as relaxed if no force is over 0.15 eV/Å. A learned potential proposes how the ions follow a strain or a field, and directions in which it slides are pinned. That can leave one cell's modulus a fifth too high. The moduli are Voigt's averages, an upper bound. Neighbours are counted within 1.32 times the cation's usual distance to its three nearest anions, and their means are over the cations. The mean bond length averages each kind of bond's median. The formation energy is from the elements' crystals and molecules, whose runs had their own cutoff and k-meshes, with no correction. ε∞ and the Born charges are plain r²SCAN's. The spectrum is VASP's r²SCAN+U, with a U of 3 eV on La's 4f shell, in Dudarev's form. It is of independent electrons on a 2×2×2 mesh, with the empty bands raised by HSE06's shift from r²SCAN+U's levels. Tauc's line is fitted where α is 30,000 to 200,000 per cm, and no gap is given where it ends well below the cells' lowest transitions. The index is at 633 nm, from ε∞ in a finite field, with that spectrum's dispersion.", "check_against_measurements": {"summary": "Against measurements on dense films and bulk glasses of oxides and oxynitrides, this method's mean error, and its root-mean-square error in a change, were: density 1% low and 5% (45 cases); Young's modulus 18% low and 21% (29 cases); index 1% high and 3% (34 cases); dielectric constant κ 3% low and 37% (76 cases); Tauc gap 13% low and 23% (31 cases, and 1 with no value). Over amorphous materials of all sorts, they were 1% high and 2% for 50 bond lengths, and 1% high and 13% for 53 coordination numbers. No formation energy or thermal conductivity was compared. Those cases had no U on La, so the Tauc gap and the index with it haven't been compared with measurements.", "properties": {"density": {"bar": "met", "least_change_taken_as_resolved": "12%"}, "Young's modulus": {"bar": "missed, with an error in a change of 21% (23% among films), against a bar of 11% and 64% for predicting no change", "least_change_taken_as_resolved": "26%"}, "refractive index": {"bar": "missed, with an error in a change of 4.1% among films, against a bar of 3.5% and 19% for predicting no change", "least_change_taken_as_resolved": "7%"}, "dielectric constant κ": {"bar": "missed, with an error in a change of 37% (45% among films), against a bar of 15% and 90% for predicting no change", "least_change_taken_as_resolved": "57%"}, "Tauc gap": {"bar": "missed, with an error in a change of 23%, against a bar of 9% and 39% for predicting no change", "least_change_taken_as_resolved": "26%"}, "mean bond length": {"bar": "missed, with an error in a change of 2.7% among films, against a bar of 2% and 22% for predicting no change", "least_change_taken_as_resolved": "4%"}, "mean coordination number": {"bar": "missed, with an error in a change of 13% (15% among films), against a bar of 10% and 69% for predicting no change", "least_change_taken_as_resolved": "17%"}}}, "atoms_in_the_cell": {"La": 4, "O": 66, "Si": 30}, "density_g_per_cm3": 2.848, "youngs_modulus_gpa": 58.902, "mean_coordination": 4.235, "mean_bond_length_angstrom": 1.763, "formation_energy_ev_per_atom": -3.072, "static_dielectric_constant": 8.161, "refractive_index": 1.557, "tauc_gap_ev": 6.751, "bulk_modulus_gpa": 29.669, "shear_modulus_gpa": 25.191, "electronic_dielectric_constant": 2.394, "hse06_gap_between_levels_at_gamma_ev": 5.956, "failures": [], "structure_from_the_learned_potential": {"cubic_cell_side_angstrom": 11.389, "positions_angstrom": {"La": [[3.745, 9.556, 4.73], [4.81, 9.7, 0.902], [0.088, 10.95, 6.028], [4.097, 10.806, 8.58]], "O": [[0.493, 10.876, 1.876], [1.826, 3.786, 0.423], [0.473, 5.212, 7.49], [3.155, 9.034, 7.021], [2.43, 3.505, 8.049], [4.332, 2.34, 9.391], [3.178, 4.726, 3.737], [3.949, 5.185, 1.237], [0.317, 9.52, 8.652], [1.31, 7.348, 6.104], [7.631, 3.164, 7.461], [8.379, 1.459, 5.727], [1.813, 7.398, 8.661], [7.472, 7.525, 10.035], [11.004, 5.125, 11.357], [5.767, 1.588, 6.452], [8.532, 7.352, 6.054], [10.675, 7.337, 7.756], [5.914, 6.926, 8.037], [0.404, 0.585, 8.746], [9.789, 9.711, 6.574], [8.101, 3.749, 9.928], [3.495, 4.821, 10.065], [4.333, 2.81, 2.322], [3.801, 2.939, 5.565], [10.938, 2.911, 1.409], [6.002, 2.969, 11.348], [8.359, 3.178, 1.045], [8.537, 7.242, 1.057], [5.424, 9.154, 9.432], [1.709, 10.636, 4.184], [6.829, 1.491, 9.355], [2.915, 0.451, 1.981], [6.816, 3.416, 4.937], [9.39, 1.703, 8.841], [2.856, 9.342, 2.256], [8.064, 5.583, 4.2], [11.017, 10.67, 10.885], [5.662, 9.726, 3.155], [7.722, 9.427, 5.019], [11.21, 7.567, 10.375], [3.6, 6.415, 6.879], [11.132, 7.279, 1.543], [4.298, 0.876, 4.13], [4.939, 4.463, 7.913], [2.137, 2.32, 3.641], [0.014, 2.801, 10.171], [7.445, 0.211, 3.68], [0.011, 2.659, 7.458], [3.321, 0.462, 6.567], [5.818, 5.728, 5.689], [10.151, 0.087, 4.394], [9.578, 0.72, 1.142], [5.549, 10.543, 5.57], [1.892, 6.398, 0.174], [6.98, 5.396, 0.233], [2.297, 10.603, 10.042], [5.741, 4.964, 3.144], [9.686, 9.517, 1.553], [10.526, 6.03, 5.295], [7.487, 9.011, 7.764], [9.133, 2.198, 3.281], [5.064, 0.35, 10.914], [5.931, 7.814, 0.762], [9.491, 7.679, 3.509], [1.361, 3.879, 5.571]], "Si": [[10.525, 10.793, 1.035], [2.529, 7.574, 7.212], [0.276, 6.593, 0.189], [9.486, 2.244, 1.719], [0.742, 10.685, 9.717], [3.808, 3.789, 8.854], [7.132, 2.398, 6.133], [1.123, 3.797, 7.161], [4.326, 4.428, 2.598], [5.554, 1.757, 10.364], [7.185, 7.021, 0.18], [8.396, 8.938, 6.412], [8.806, 0.922, 4.242], [1.907, 10.616, 2.562], [9.683, 7.939, 1.924], [4.326, 1.377, 5.721], [5.118, 5.886, 7.139], [9.128, 6.677, 4.727], [0.277, 7.926, 8.888], [6.574, 8.185, 8.842], [10.971, 1.97, 8.869], [6.6, 10.357, 4.337], [2.599, 3.511, 4.644], [6.614, 4.948, 4.51], [7.365, 3.873, 11.373], [7.993, 2.522, 8.891], [3.436, 1.616, 2.948], [0.232, 3.638, 0.152], [11.387, 6.466, 6.581], [2.807, 5.058, 0.115]]}}, "structure_relaxed_by_dft": {"cubic_cell_side_angstrom": 11.269, "positions_angstrom": {"La": [[3.723, 8.814, 4.459], [4.539, 9.545, 0.562], [0.203, 10.763, 5.976], [4.235, 10.71, 8.125]], "O": [[0.47, 10.829, 2.065], [1.843, 3.77, 0.375], [0.359, 5.079, 7.467], [2.902, 9.068, 6.857], [2.393, 3.464, 7.887], [4.308, 2.344, 9.25], [3.064, 4.751, 3.516], [3.992, 5.176, 1.093], [0.348, 9.446, 8.597], [1.244, 7.202, 6.058], [7.573, 3.141, 7.431], [8.284, 1.387, 5.752], [1.768, 7.295, 8.607], [7.45, 7.512, 10.0], [10.877, 5.097, 11.265], [5.664, 1.556, 6.41], [8.347, 7.312, 6.032], [10.505, 7.244, 7.748], [5.97, 6.816, 7.964], [0.612, 0.6, 8.714], [9.727, 9.58, 6.585], [8.146, 3.615, 9.897], [3.439, 4.853, 9.839], [4.249, 2.775, 2.171], [3.801, 3.112, 5.404], [10.857, 2.878, 1.414], [5.967, 2.92, 11.222], [8.264, 3.195, 1.17], [8.425, 7.149, 1.163], [5.274, 8.98, 9.356], [1.884, 10.318, 4.211], [6.784, 1.417, 9.241], [2.956, 0.34, 1.988], [6.761, 3.389, 4.918], [9.353, 1.564, 8.732], [2.712, 9.088, 2.113], [7.969, 5.571, 4.092], [11.166, 10.602, 10.874], [5.5, 9.54, 3.164], [7.553, 9.456, 5.095], [11.046, 7.559, 10.35], [3.64, 6.557, 6.752], [11.031, 7.2, 1.636], [4.35, 0.98, 4.104], [4.874, 4.436, 7.719], [2.121, 2.275, 3.577], [0.012, 2.819, 10.018], [7.212, 0.244, 3.743], [0.02, 2.519, 7.284], [3.131, 0.778, 6.555], [5.743, 5.75, 5.543], [10.007, 11.224, 4.393], [9.486, 0.73, 1.092], [5.197, 10.223, 5.575], [1.881, 6.39, 0.169], [6.913, 5.342, 0.202], [2.506, 10.362, 9.885], [5.679, 4.876, 3.057], [9.607, 9.435, 1.488], [10.337, 5.95, 5.279], [7.38, 9.021, 7.772], [9.069, 2.098, 3.319], [5.004, 0.33, 10.766], [5.814, 7.731, 0.774], [9.386, 7.729, 3.565], [1.309, 3.928, 5.438]], "Si": [[10.484, 10.718, 1.067], [2.436, 7.563, 7.154], [0.264, 6.558, 0.25], [9.404, 2.221, 1.76], [0.944, 10.558, 9.647], [3.762, 3.765, 8.683], [7.056, 2.364, 6.113], [1.071, 3.721, 7.022], [4.277, 4.384, 2.451], [5.501, 1.73, 10.228], [7.102, 6.962, 0.239], [8.293, 8.904, 6.418], [8.672, 0.82, 4.264], [1.923, 10.42, 2.583], [9.584, 7.893, 1.968], [4.207, 1.528, 5.648], [5.103, 5.878, 7.024], [8.982, 6.66, 4.71], [0.235, 7.862, 8.853], [6.519, 8.1, 8.808], [10.926, 1.898, 8.754], [6.346, 10.252, 4.373], [2.536, 3.561, 4.49], [6.547, 4.894, 4.417], [7.328, 3.82, 0.022], [7.983, 2.429, 8.821], [3.441, 1.574, 2.896], [0.24, 3.612, 0.142], [11.191, 6.354, 6.573], [2.795, 5.054, 0.032]]}}, "run_times": ["melt and quench on the learned potential PET-MAD-S 1.6 (with VASP's single points, to correct its pressure), 4 runs (98 to 103 atoms): 4,999 to 6,422 s each on 4 vCPUs (AMD EPYC, Intel Xeon).", "r²SCAN+rVV10 relaxation in VASP, 6 runs (98 to 103 atoms): 301 to 1,398 s each on 16 vCPUs (AMD EPYC, Intel Xeon).", "r²SCAN response to a field in VASP, 4 runs (98 to 100 atoms): 1,085 to 1,617 s each on 16 vCPUs (AMD EPYC, Intel Xeon).", "r²SCAN+rVV10 force constants in VASP, 4 runs (98 to 100 atoms): 487 to 1,025 s each on 16 vCPUs (AMD EPYC, Intel Xeon).", "r²SCAN+rVV10 elastic constants in VASP, 6 runs (98 to 103 atoms): 761 to 1,522 s each on 16 vCPUs (AMD EPYC, Intel Xeon).", "HSE06 levels in VASP, 4 runs (98 to 100 atoms): 157 to 402 s each on 16 vCPUs (AMD EPYC, Intel Xeon).", "melt and quench on the learned potential PET-MAD-S 1.6, 2 runs (98 to 100 atoms): 2,945 to 3,205 s each on 4 vCPUs (Intel Xeon).", "r²SCAN+U levels in VASP, 4 runs (98 to 100 atoms): 127 to 193 s each on 4 vCPUs (AMD EPYC, Intel Xeon).", "r²SCAN+U optical spectrum in VASP, 4 runs (98 to 100 atoms): 412 to 739 s each on 16 vCPUs (AMD EPYC, Intel Xeon)."]}